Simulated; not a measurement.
{"material": "amorphous Y₀.₇Zr₀.₃O₁.₆₅ on GaN", "family": "amorphous insulators on GaN and silicon carbide", "design": {"channel": "GaN", "host": "Y", "guest": "Zr", "share": 0.3, "nitrogen": 0}, "what": "one cell of amorphous Y₀.₇Zr₀.₃O₁.₆₅", "formula": "Y26Zr11O61", "method": "Quenched from the melt with the learned potential PET-MAD, which also gave the vibrations, and relaxed with its cell in r²SCAN (our DFT code). The gap with vibrations is from one snapshot, so its difference from the gap at rest is noisy. A gap is at Γ. It passes over one filled level for every 20 anions, and up to as many empty ones that are spread over fewer than ten atoms. The optical permittivity is from r²SCAN in VASP.", "check_against_measurements": {"summary": "Barriers for holes were compared with 18 photoemission values from three groups, mostly of simple oxides on GaN. A change of insulator within one group's values was 0.63 eV off, against 1.03 eV for predicting no change, but among the metal oxides alone it was hardly better than predicting no change. Barriers for electrons failed the same check (1.6 eV off, no better than no change), and oxynitrides, the interface's own dipole and the other properties are unchecked.", "properties": {"barrier for holes": {"bar": "missed, with an error in a change of 0.63 eV, where 0.5 was allowed and predicting no change gives 1.03", "least_change_taken_as_resolved": "0.65 eV"}}, "failed": {"barrier for electrons": "an error in a change of 1.63 eV, against a bar of 0.50 and 1.60 for predicting no change"}}, "known_limit": "Against 12 measured cases on GaN and SiC, ten of this method's conduction edges were within about 0.8 eV, as often high as low. MgO's was about 3 eV too low, and that of an oxide of Al and Ti 1.5 eV too high. So a change in the barrier for electrons between insulators was no better than predicting none.", "caveats": ["By our own rule, a cell is partly crystallised if its cations' strongest Bragg peak is over half a perfect crystal's. Glassy ones have 0.15 to 0.4 of it, and some lie between.", "The hybrid's gaps of these glasses can miss those of real films by about 2 eV either way. Silica's is 9.9 eV against a measured 8.9 (Afanas'ev and Stesmans, 2000), and MgO's barriers on GaN are 2.3 eV for holes and 0.1 for electrons, against a measured 1.2 and 2.8 (Supardan and colleagues, 2019)."], "quench_ps": 13.8, "partly_crystallised": false, "density_g_cm3": 5.125, "optical_permittivity_zz": 3.986, "gap_ev": {"r2scan": 4.429, "hse06": 5.457, "dielectric_dependent_pbe0": 6.21, "dielectric_dependent_pbe0_with_vibrations": 5.893}, "cations": {"Y": {"anions_around": 6.5, "median_bond_angstrom": 2.304}, "Zr": {"anions_around": 6.273, "median_bond_angstrom": 2.126}}, "largest_force_left_ev_angstrom": 0.053, "structure_from_learned_potential": {"lattice_angstrom": [[11.209, 0.0, 0.0], [0.0, 11.209, 0.0], [0.0, 0.0, 11.209]], "sites_fractional": [["O", 0.8994, 0.4058, 0.4871], ["Zr", 0.839, 0.2222, 0.8152], ["O", 0.2965, 0.1841, 0.7237], ["O", 0.2849, 0.6098, 0.1384], ["Y", 0.4022, 0.4492, 0.0669], ["Zr", 0.4014, 0.0163, 0.3778], ["O", 0.1425, 0.4126, 0.6132], ["Y", 0.1652, 0.15, 0.8739], ["O", 0.3229, 0.0754, 0.2148], ["O", 0.7317, 0.1474, 0.6884], ["Y", 0.1917, 0.4924, 0.269], ["O", 0.8182, 0.6486, 0.3247], ["O", 0.0249, 0.4957, 0.9318], ["O", 0.861, 0.6275, 0.7075], ["O", 0.0878, 0.0728, 0.2245], ["Y", 0.9497, 0.0707, 0.0708], ["Y", 0.7205, 0.0639, 0.5134], ["Y", 0.7, 0.9899, 0.2022], ["O", 0.088, 0.6484, 0.5155], ["Y", 0.4734, 0.2127, 0.8339], ["O", 0.1243, 0.6988, 0.8287], ["O", 0.3258, 0.34, 0.2456], ["Zr", 0.0159, 0.2927, 0.5842], ["Y", 0.6672, 0.3649, 0.5912], ["O", 0.4895, 0.011, 0.8331], ["O", 0.5461, 0.7184, 0.8098], ["O", 0.366, 0.5143, 0.639], ["O", 0.3006, 0.7428, 0.603], ["O", 0.7901, 0.6276, 0.034], ["Zr", 0.991, 0.3931, 0.0859], ["Zr", 0.1637, 0.6022, 0.9896], ["O", 0.7682, 0.821, 0.8412], ["Y", 0.6724, 0.7839, 0.3945], ["O", 0.8472, 0.3356, 0.9616], ["O", 0.063, 0.3233, 0.2541], ["O", 0.1444, 0.9838, 0.7579], ["O", 0.666, 0.1746, 0.9045], ["O", 0.6835, 0.2428, 0.4269], ["O", 0.6452, 0.9227, 0.6669], ["Zr", 0.7052, 0.7302, 0.6863], ["Y", 0.9884, 0.986, 0.3697], ["Y", 0.1928, 0.9018, 0.1553], ["Y", 0.6858, 0.5565, 0.1985], ["O", 0.8202, 0.375, 0.7222], ["O", 0.5644, 0.1401, 0.1699], ["O", 0.1202, 0.9309, 0.5047], ["Zr", 0.2099, 0.0506, 0.6096], ["O", 0.041, 0.5565, 0.1621], ["Y", 0.8513, 0.5205, 0.8625], ["Y", 0.6843, 0.2779, 0.0728], ["O", 0.8745, 0.0453, 0.8826], ["O", 0.8818, 0.9092, 0.146], ["O", 0.814, 0.1589, 0.1803], ["O", 0.1556, 0.1963, 0.521], ["O", 0.085, 0.7647, 0.0442], ["O", 0.3204, 0.8558, 0.329], ["O", 0.0129, 0.2168, 0.748], ["Y", 0.8649, 0.2831, 0.3331], ["Y", 0.935, 0.724, 0.1772], ["O", 0.5714, 0.3976, 0.1791], ["O", 0.5467, 0.7471, 0.5523], ["O", 0.1195, 0.994, 0.9907], ["Y", 0.0347, 0.8626, 0.8715], ["O", 0.5273, 0.611, 0.0726], ["O", 0.3246, 0.187, 0.9929], ["Zr", 0.2066, 0.2204, 0.1646], ["O", 0.0651, 0.2288, 0.0299], ["Y", 0.9028, 0.6062, 0.5083], ["Zr", 0.4567, 0.595, 0.4956], ["O", 0.3951, 0.1815, 0.4444], ["O", 0.3093, 0.5436, 0.8898], ["O", 0.5722, 0.9788, 0.3804], ["O", 0.6311, 0.7985, 0.1954], ["O", 0.5233, 0.3805, 0.9304], ["Zr", 0.6889, 0.9949, 0.834], ["O", 0.0769, 0.8077, 0.302], ["Y", 0.4489, 0.0306, 0.0463], ["O", 0.7961, 0.7658, 0.5388], ["Y", 0.6405, 0.7551, 0.9926], ["O", 0.5056, 0.3246, 0.6881], ["O", 0.6307, 0.5505, 0.6495], ["O", 0.5551, 0.6268, 0.3422], ["O", 0.3621, 0.9746, 0.5552], ["O", 0.7991, 0.9492, 0.376], ["Y", 0.4851, 0.5228, 0.7944], ["Y", 0.4513, 0.8592, 0.6906], ["Zr", 0.2015, 0.7731, 0.45], ["Y", 0.5091, 0.2832, 0.321], ["O", 0.3088, 0.6175, 0.3863], ["Y", 0.4297, 0.7208, 0.2092], ["O", 0.9178, 0.1496, 0.476], ["O", 0.495, 0.4182, 0.4646], ["O", 0.8248, 0.406, 0.1833], ["O", 0.1946, 0.4076, 0.0773], ["Y", 0.1932, 0.5932, 0.6836], ["O", 0.6373, 0.9523, 0.0077], ["Y", 0.3331, 0.3212, 0.5785], ["O", 0.3728, 0.8614, 0.0811]]}, "structure_after_r2scan": {"lattice_angstrom": [[10.9, 0.001, -0.136], [0.001, 11.358, -0.458], [-0.136, -0.458, 11.251]], "sites_fractional": [["O", 0.8788, 0.4077, 0.4887], ["Zr", 0.8415, 0.2139, 0.8119], ["O", 0.3005, 0.1911, 0.7339], ["O", 0.2815, 0.6056, 0.1323], ["Y", 0.3925, 0.4337, 0.057], ["Zr", 0.3951, 0.0268, 0.3886], ["O", 0.1323, 0.416, 0.6128], ["Y", 0.1672, 0.148, 0.8851], ["O", 0.319, 0.0805, 0.2304], ["O", 0.7006, 0.1853, 0.6808], ["Y", 0.1832, 0.5036, 0.2713], ["O", 0.8194, 0.652, 0.3195], ["O", 0.028, 0.489, 0.9264], ["O", 0.9059, 0.6322, 0.7018], ["O", 0.0785, 0.0833, 0.2281], ["Y", 0.944, 0.0643, 0.0691], ["Y", 0.715, 0.0791, 0.5095], ["Y", 0.6933, 0.9899, 0.209], ["O", 0.0979, 0.6346, 0.4747], ["Y", 0.5056, 0.206, 0.7978], ["O", 0.1541, 0.6985, 0.8301], ["O", 0.3102, 0.3447, 0.278], ["Zr", 0.0023, 0.2926, 0.5922], ["Y", 0.6793, 0.3686, 0.5886], ["O", 0.4857, 0.0108, 0.839], ["O", 0.5411, 0.7278, 0.811], ["O", 0.3655, 0.5245, 0.6279], ["O", 0.2943, 0.7509, 0.5951], ["O", 0.7907, 0.6223, 0.0302], ["Zr", 0.9845, 0.3972, 0.078], ["Zr", 0.1641, 0.6013, 0.9832], ["O", 0.7838, 0.8093, 0.8542], ["Y", 0.6774, 0.7851, 0.3997], ["O", 0.8356, 0.3415, 0.9471], ["O", 0.0505, 0.3369, 0.255], ["O", 0.1599, 0.9752, 0.7658], ["O", 0.6798, 0.1577, 0.9038], ["O", 0.6812, 0.2382, 0.4186], ["O", 0.6533, 0.9167, 0.6809], ["Zr", 0.7182, 0.7243, 0.6957], ["Y", 0.986, 0.991, 0.3666], ["Y", 0.1898, 0.9064, 0.1559], ["Y", 0.6807, 0.5555, 0.191], ["O", 0.8596, 0.358, 0.7106], ["O", 0.5598, 0.1436, 0.1676], ["O", 0.1085, 0.9322, 0.5087], ["Zr", 0.2011, 0.054, 0.6216], ["O", 0.0344, 0.5619, 0.1564], ["Y", 0.8526, 0.5198, 0.8408], ["Y", 0.6775, 0.2764, 0.0696], ["O", 0.8787, 0.0382, 0.8697], ["O", 0.8814, 0.9164, 0.159], ["O", 0.8056, 0.1566, 0.1753], ["O", 0.1552, 0.192, 0.5272], ["O", 0.0761, 0.7646, 0.0376], ["O", 0.318, 0.8619, 0.3288], ["O", 0.0189, 0.1917, 0.7392], ["Y", 0.8663, 0.2849, 0.3249], ["Y", 0.9271, 0.727, 0.1694], ["O", 0.5578, 0.3973, 0.178], ["O", 0.557, 0.7273, 0.5646], ["O", 0.122, 0.9919, 0.9943], ["Y", 0.0432, 0.8531, 0.8643], ["O", 0.5247, 0.6029, 0.0581], ["O", 0.3118, 0.1907, 0.0223], ["Zr", 0.1988, 0.2256, 0.1776], ["O", 0.0456, 0.2248, 0.0282], ["Y", 0.9081, 0.6007, 0.4939], ["Zr", 0.4539, 0.5969, 0.4828], ["O", 0.4131, 0.193, 0.4599], ["O", 0.31, 0.5193, 0.8945], ["O", 0.5679, 0.9792, 0.3833], ["O", 0.6367, 0.7948, 0.1954], ["O", 0.5252, 0.3588, 0.9263], ["Zr", 0.6918, 0.9774, 0.8529], ["O", 0.0761, 0.8159, 0.2948], ["Y", 0.4389, 0.0347, 0.0439], ["O", 0.7999, 0.7544, 0.5463], ["Y", 0.6379, 0.7463, 0.9949], ["O", 0.5031, 0.3461, 0.682], ["O", 0.6768, 0.543, 0.7194], ["O", 0.5534, 0.6367, 0.3336], ["O", 0.3598, 0.9837, 0.5618], ["O", 0.7977, 0.9465, 0.3862], ["Y", 0.4851, 0.5194, 0.8004], ["Y", 0.4486, 0.8573, 0.6946], ["Zr", 0.1997, 0.7817, 0.4398], ["Y", 0.5057, 0.2877, 0.32], ["O", 0.3137, 0.6317, 0.3701], ["Y", 0.4269, 0.7232, 0.2042], ["O", 0.9107, 0.1586, 0.4752], ["O", 0.537, 0.4402, 0.4615], ["O", 0.8161, 0.4014, 0.1784], ["O", 0.1893, 0.3961, 0.0873], ["Y", 0.1844, 0.6021, 0.6626], ["O", 0.6342, 0.9446, 0.0162], ["Y", 0.3188, 0.3203, 0.5876], ["O", 0.3729, 0.8639, 0.0851]]}, "run_times": ["r²SCAN and HSE06 on the channel's crystal in our DFT code (4 atoms): 11 s on 16 vCPUs (Intel Xeon).", "melt, quench and vibrations of the glass with PET-MAD, 6 runs (98 atoms): 1,967 to 2,085 s each on 4 vCPUs (AMD EPYC).", "r²SCAN relaxation of the glass in our DFT code, 6 runs (98 atoms): 103 to 769 s each on 16 vCPUs (AMD EPYC, Intel Xeon).", "levels of the glass in our DFT code, once with HSE06 and twice with dielectric-dependent PBE0, 6 runs (98 atoms): 238 to 758 s each on 16 vCPUs (AMD EPYC, Intel Xeon).", "melt and quench of the insulator on the channel with PET-MAD, 10 runs (283 atoms): 1,321 to 1,735 s each on 16 vCPUs (AMD EPYC).", "r²SCAN relaxation of the stack in our DFT code, 10 runs (373 atoms): 359 to 1,157 s each on 16 vCPUs (AMD EPYC, Intel Xeon)."]}